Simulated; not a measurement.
{"material": "Pnma YAlO₃(110) on P6₃/mmc Ti(0001), which rearranged", "what": "A dielectric film's permittivity, and the inverse capacitance of its ideal interface, calculated in r²SCAN+rVV10", "check_against_measurements": "The interface capacitance from this method failed its check against measurements, so it is only an ideal, abrupt interface's and shouldn't be taken for a real device's. On six measured capacitors it did worse than guessing, being about 60 m²/F too low for two of amorphous Al₂O₃, for which sapphire stood in, and from 7 too low to 9 too high for the others. The permittivities were far better than guessing, but also missed the bars that were set beforehand: the static one through a few crystals with soft modes, and the electronic one narrowly.", "cell": {"method": "Both lattices are from r²SCAN+rVV10 in VASP, and the electrode is strained to fit the film. This is the pair's smallest fit, whose faces needn't be those that would grow. The learned potential PET-MAD, with D3's dispersion, relaxed 32 placings and chose the endings and how the two lie. r²SCAN+rVV10 in our DFT code then relaxed the stack to 0.01 eV/Å, within any symmetry that it nearly had, and with the electrode's last 3 Å held where that potential left it. The DFT runs have no spin. It wasn't searched for unstable modes, and nothing tests whether the two would react.", "film": {"bulk_lattice_lengths_A": [5.308, 7.359, 5.168], "atoms": 110, "thickness_between_outer_atoms_A": 23.9, "plane_at_the_interface_before_relaxing": "3 O and 1 Y"}, "electrode": {"bulk_lattice_lengths_A": [2.93, 2.93, 4.638], "atoms": 30, "thickness_between_outer_atoms_A": 9.6, "plane_at_the_interface_before_relaxing": "6 Ti", "strain_in_the_plane": "+3.2% and +1.8%"}, "shortest_distance_across": "2.08 Å, from the electrode's Ti to the film's O"}, "warnings": ["Some of these results are doubtful; see the notes after them."], "definitions": "The permittivity is along the film's normal. For a film of thickness t, 1/C per area is t/(ε ε₀) plus this one interface's inverse capacitance, and a capacitor's other interface adds its own. t counts from where the film would begin if all its atoms had the density of its middle, and each Å by which that plane is moved into the film adds 11.29/ε m²/F. A negative value only means that the film acts thinner than t. The added oxide thickness is the same quantity in Å of SiO₂. The electrode's imperfect screening is included. A small part of that, the Fermi level's rise within its bands, was worked out from its levels outside the program. Here t counts from 0.64 Å above the electrode's highest atom. Our DFT code's own output counts t from the input's dielectric_boundary, midway between the two sides, and lacks that small part, so it prints another value.", "with_relaxed_ions": {"method": "r²SCAN+rVV10, on 5×3 k-points with 0.15 eV of Gaussian smearing. A charged sheet over the film draws in 3×10¹² electrons per cm², and the values come from a straight line through the potential's change in the film. The ions relax in its field, at 0 K, with the film free along its normal and in shear but clamped in its plane. Constant forces cancel those that the first relaxation left.", "program": "Our DFT code (PAW, 500 eV)", "known_error": "The permittivity was a median of 4% from measurements at room temperature, on 39 crystals, but four of the five measured above 30 came out 18 to 110% too high. The inverse capacitance failed its check, and in trials on about 40 stacks a thicker film, a tighter relaxation or an electrode's finer k-mesh moved it by up to 0.8 m²/F, but for one that then fell into another structure.", "warnings": ["Some of these results are doubtful; see the notes after them."], "errors_from_the_lines_bend_and_any_leak_alone": {"permittivity": 0.2, "inverse_capacitance_m2_per_F": 0.1}, "static_permittivity": 16.1, "inverse_interface_capacitance_m2_per_F": 0.0, "added_oxide_thickness_A": 0.0, "notes_on_the_results": {"warnings": ["The gate stack's results may be inaccurate because the permittivity varies by 1.5% near the middle of the film. Use a thicker film of one material."]}}, "with_frozen_ions": {"method": "r²SCAN+rVV10, on 5×3 k-points with 0.15 eV of Gaussian smearing. A charged sheet over the film draws in 3×10¹² electrons per cm², and the values come from a straight line through the potential's change in the film. The ions are frozen.", "program": "Our DFT code (PAW, 500 eV)", "known_error": "The permittivity was 5% too high on average, against 36 measured crystals. This inverse capacitance wasn't compared with measurements. A k-mesh twice as fine moved it by up to 0.3 m²/F on ten electrodes. VASP repeated it within 0.5 on five of the six stacks that had a value in both codes.", "errors_from_the_lines_bend_and_any_leak_alone": {"permittivity": 0.01, "inverse_capacitance_m2_per_F": 0.1}, "electronic_permittivity": 3.87, "inverse_interface_capacitance_m2_per_F": -1.4, "added_oxide_thickness_A": -0.5}, "bulk_crystal": {"method": "The dielectric response of the film's bulk crystal in r²SCAN+rVV10, along the film's normal, at 0 K and in a fixed cell", "program": "our DFT code", "known_error": "Against measurements, the electronic value was 5% too high on average (41 crystals). The static one was a median of 5% off (43), but up to 60% too high where a mode is soft, and over three times too high in rutile.", "pressure_at_this_lattice_GPa": 0.2, "static_permittivity": 16.0, "electronic_permittivity": 3.86}, "structure": {"about": "As relaxed above. The first 110 atoms are the film's.", "cell_in_the_plane_A": [[5.168, 0.0], [0.0, 9.073]], "symbols": "O O Y O Al Al O Y O O O O Y O Al Al O Y O O O O Y O Al Al O Y O O O O Y O Al Al O Y O O O O Y O Al Al O Y O O O O Y O Al Al O Y O O O O Y O Al Al O Y O O O O Y O Al Al O Y O O O O Y O Al Al O Y O O O O Y O Al Al O Y O O O O Y O Al Al O Y O O Ti Ti Ti Ti Ti Ti Ti Ti Ti Ti Ti Ti Ti Ti Ti Ti Ti Ti Ti Ti Ti Ti Ti Ti Ti Ti Ti Ti Ti Ti", "positions_A": "2.12 0.58 39.85; 4.27 2.38 39.65; 0.01 0.41 39.68; 4.16 7.45 39.65; 0.01 6.58 38.57; 2.76 1.84 38.78; 1.34 5.48 38.33; -0.03 3.57 38.00; 0.57 8.09 37.79; 3.70 0.74 37.67; 1.08 1.64 37.71; 2.92 3.37 37.68; 2.74 7.84 37.78; 4.02 5.82 37.45; 2.48 4.95 36.77; 0.04 0.41 36.63; 1.00 4.07 35.99; 2.49 2.09 35.80; 2.09 6.54 35.84; 4.11 8.27 35.63; 1.50 0.08 35.54; 4.71 1.84 35.50; 5.06 6.24 35.36; 3.59 4.30 35.26; 5.12 3.39 34.53; 2.55 7.92 34.61; 1.48 2.50 33.81; 0.04 0.49 33.67; 0.39 4.93 33.54; 3.60 6.73 33.49; 1.03 7.51 33.49; 2.99 0.26 33.37; 2.61 4.70 33.23; 4.06 2.74 33.08; 2.56 1.82 32.38; -0.04 6.36 32.39; 1.04 0.92 31.68; 2.49 8.01 31.56; 2.12 3.38 31.38; 4.06 5.20 31.31; 1.48 5.98 31.31; 4.71 7.79 31.24; 5.08 3.16 31.08; 3.63 1.18 30.94; -0.03 0.27 30.23; 2.55 4.81 30.23; 1.49 8.44 29.54; 0.03 6.47 29.38; 0.40 1.83 29.25; 3.62 3.64 29.16; 1.04 4.43 29.15; 2.99 6.24 29.06; 2.62 1.60 28.94; 4.08 8.70 28.79; 2.55 7.79 28.08; -0.03 3.26 28.08; 1.04 6.89 27.38; 2.49 4.91 27.22; 2.12 0.28 27.10; 4.07 2.08 27.01; 1.49 2.88 27.00; 4.71 4.68 26.91; 5.08 0.05 26.78; 3.62 7.15 26.63; -0.03 6.24 25.93; 2.55 1.71 25.93; 1.48 5.34 25.23; 0.03 3.36 25.07; 0.40 7.80 24.94; 3.62 0.54 24.86; 1.04 1.32 24.85; 2.98 3.13 24.76; 2.61 7.58 24.63; 4.07 5.60 24.48; 2.55 4.69 23.78; -0.03 0.16 23.77; 1.04 3.79 23.07; 2.49 1.81 22.92; 2.13 6.25 22.79; 4.08 8.07 22.70; 1.49 8.85 22.69; 4.71 1.58 22.61; 5.08 6.03 22.50; 3.62 4.04 22.33; -0.03 3.14 21.61; 2.56 7.68 21.61; 1.48 2.23 20.92; 0.04 0.26 20.78; 0.40 4.71 20.66; 3.63 6.50 20.57; 1.05 7.30 20.55; 3.00 9.11 20.42; 2.61 4.47 20.34; 4.06 2.50 20.15; 2.55 1.61 19.42; 5.15 6.13 19.53; 1.05 0.68 18.75; 2.50 7.82 18.58; 2.07 3.17 18.51; 4.05 4.96 18.39; 1.51 5.75 18.39; 4.71 7.59 18.40; 5.01 2.90 18.10; 3.63 0.97 17.92; 0.01 0.04 17.40; 2.47 4.49 17.33; 1.48 8.00 16.56; 0.00 6.24 16.64; 0.77 4.16 16.27; 3.04 5.60 15.98; 3.30 1.30 6.00; 2.46 8.87 8.14; 3.26 1.30 10.51; 2.52 9.00 12.85; 3.63 1.25 15.60; 3.30 4.33 6.00; 2.46 2.82 8.14; 3.23 4.16 10.36; 2.41 2.81 12.82; 4.07 3.89 14.90; 0.72 2.82 6.00; 5.04 1.30 8.14; 0.75 2.75 10.44; 4.92 1.42 12.81; 1.01 2.33 15.18; 3.30 7.35 6.00; 2.46 5.84 8.14; 3.36 7.44 10.52; 2.46 5.70 12.34; 2.98 7.41 14.91; 0.72 5.84 6.00; 5.04 4.33 8.14; 0.57 5.90 10.38; 5.05 4.28 12.48; 1.61 4.97 14.52; 0.72 8.86 6.00; 5.04 7.35 8.14; 0.70 8.79 10.61; 0.04 7.05 12.92; 0.58 8.78 14.85"}, "notes_on_the_results": {"warnings": ["The electrode's bonds have changed by 0.22 Å rms since it was joined, so it may no longer have the named structure."]}, "run_times": ["structure search with the learned potential PET-MAD and D3 (140 atoms): 386 s on 16 vCPUs (Intel Xeon).", "r²SCAN+rVV10 relaxation of the stack in our DFT code (140 atoms): 827 s on 16 vCPUs (AMD EPYC).", "r²SCAN+rVV10 gating of the stack with frozen ions in our DFT code (140 atoms): 838 s on 16 vCPUs (AMD EPYC).", "r²SCAN+rVV10 gating of the stack with relaxed ions in our DFT code (140 atoms): 1,794 s on 32 vCPUs (AMD EPYC).", "r²SCAN+rVV10 dielectric response of the bulk crystal in our DFT code (20 atoms): 76 s on 16 vCPUs (AMD EPYC)."]}